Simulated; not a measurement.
{"formula": "MgCdTe2", "space_group": "P-4m2", "property": "point defect", "of": {"defect": "Te vacancy"}, "method": {"name": "r²SCAN+rVV10 supercell at one k-point, searched from several starting structures in PBEsol, corrected for its size, and set against HSE06's band edges", "program": "VASP 6.6.1, with our DFT code for the band edges and the permittivity, and pydefect 0.10.1 for the correction", "known_error": "Seven anion vacancies' levels were 0.6 eV from measured ones on average; formation energies were 0.5 eV off for Schottky and Frenkel pairs, nearly all in halides, and a like calculation of neutral oxygen vacancies was 0.8 eV off."}, "notes": ["Charges from +2 to −2 were calculated, in a supercell of 48 atoms whose images lie 12.1 Å apart. There, at one mean-value k-point, away from Γ, VASP relaxed 13 defect structures with PBEsol, and then, with r²SCAN+rVV10, the best at each charge that the defect held. A relaxation stops, often at its first step in the second functional, once it is predicted to gain under 4 meV more in the first or 8 meV in the second, and that gain is counted. One that runs out of steps may have up to 50 meV left. The size correction (after Kumagai and Oba) uses a static permittivity of 8.6 to 8.7 by axis.", "Only the nearest neighbours are listed, so longer bonds may be left out.", "The remaining notes are on the crystal's structure and ground state.", "The gap in r²SCAN+rVV10 is typically 20 to 30% too narrow, by our tests.", "With spin–orbit coupling a gap in r²SCAN+rVV10 is usually too narrow, so it needn't be nearer the real one than the gap without."], "caution": "Some of these results are doubtful; see the notes after them.", "values": {"host_band_gap_eV": 2.37, "stable_charges": [2, 0, -2], "further_charges_may_be_stable": true, "transition_levels": [{"charges": "+2/0", "above_valence_band_eV": 1.05, "below_conduction_band_eV": 1.32}, {"charges": "0/-2", "above_valence_band_eV": 2.16, "below_conduction_band_eV": 0.21}], "formation_energy_with_fermi_level_at_valence_band_top_eV": {"+2": 0.02, "+1": 1.53, "0": 2.12, "-1": 4.3, "-2": 6.43}, "formation_energy_with_fermi_level_in_mid_gap_eV": 2.12, "growth_for_these_energies": {"favours_the_defect": "most", "chemical_potentials_from_elements_at_0_K_eV": {"Te": -1.03}, "in_equilibrium_with": ["elemental Cd", "solid CdTe from the Materials Project"]}, "opposite_growth": {"chemical_potentials_from_elements_at_0_K_eV": {"Te": -0.09}, "in_equilibrium_with": ["solid MgTe from the Materials Project", "solid MgTe₂ from the Materials Project"], "adds_to_formation_energy_eV": 0.94}, "capture_of_a_carrier": {"charge_before": 1, "captures": "hole", "zero_phonon_line_eV": 1.51, "relaxation_energy_eV": 1.1, "mean_phonon_energy_meV": 10, "huang_rhys_factor": 111.9, "classical_barrier_to_nonradiative_capture_eV": 0.04, "emission_peak_if_radiative_eV": null, "emission_width_at_300_K_eV": null}}, "structure": {"cell": {"a": 4.589, "c": 6.454}, "sites": [["Mg", "1a", 0, 0, 0], ["Cd", "1c", 0.5, 0.5, 0.5], ["Te", "2g", 0, 0.5, 0.2445]], "relaxed_in": "r²SCAN+rVV10", "starting_structure": "a calculated one from the Materials Project"}, "ground_state": {"method": "r²SCAN+rVV10", "program": "our DFT code", "energy_above_hull_meV_per_atom": 3, "magnetic_order": "none"}, "notes_on_the_results": {"notes": ["Aligned by the mean electrostatic potential, HSE06's valence-band top lies 0.25 eV below r²SCAN+rVV10's, and its conduction-band bottom 0.12 eV above r²SCAN+rVV10's, whose gap is 2.00 eV with the supercell's settings. These values leave out spin–orbit coupling, which narrows the ground state's gap by 0.25 eV. Unless it is said below, a deep level stays put while those edges move, so its depth changes by that edge's shift.", "The level (+2/0) takes more than one electron at once (negative U), and there the charge +1 lies 0.46 eV higher. The level (0/−2) takes more than one electron at once, but there the charge −1 lies 0.03 eV higher, so near that a negative U isn't shown.", "At a charge of +2, its 2 nearest Mg (at first 2.78 Å away) move about 0.7 Å outwards, and its 2 nearest Cd (at first 2.83 Å away) move about 0.75 Å outwards. At a charge of 0, its 2 nearest Mg (at first 2.78 Å away) move about 0.3 Å outwards, and its 2 nearest Cd (at first 2.83 Å away) move about 0.85 Å inwards. At a charge of −2, one Cd atom nearby moves 1.3 Å towards the site, and then has 1 Mg at 2.83 Å and 2 Te at 3.07 Å, while one other Cd atom moves 1.2 Å towards the site.", "These energies put the crystal 3 meV per atom above its competing phases of other formulas, which is within the functional's error, so it is taken as level with them, which narrows the chemical potentials' range or fixes them.", "At a charge of +1 the defect can capture a hole from the valence-band top, which frees 1.51 eV. The atoms then move, by 15.1 amu^½ Å in mass-weighted distance, and give 1.10 eV to phonons, so the emission peaks at 0.41 eV. Of that relaxation, 0.12 eV is the correction for the cell's size, mostly for the ions' polarisation beyond it. The motion and its forces are only those within the cell. By the forces that set off that motion, the phonons' mean energy is 10 meV, and so the Huang–Rhys factor is 112. That makes the band 0.24 eV wide at half its height in the cold, and 0.56 eV at 300 K. The two states' parabolas cross 0.04 eV up, which is the classical barrier to capture without light. Any error in HSE06's gap passes into these energies. This capture is at the level (+2/+1), 1.51 eV above the valence-band top and 0.86 eV below the conduction-band bottom. That isn't among the levels above, since the state at a charge of +1 misses being stable by 0.46 eV where it comes nearest. In that state, with one unpaired electron and 42% of the atoms' spin on two Cd, its 2 nearest Mg (at first 2.78 Å away) move about 0.45 Å outwards, and its 2 nearest Cd (at first 2.83 Å away) move about 0.15 Å inwards. Stiff modes rule the phonons' mean energy, so the Huang–Rhys factor is a lower bound. By these energies so much of what the capture frees goes to phonons that it would hardly give light, so its peak and width are only for information. In our tests in GaN, this method's emission peaks were 0.15 to 0.9 eV too low.", "That near the conduction-band bottom, and at so high a charge, (0/−2) may not lie in the gap at all, given the error of the correction for the cell's size."]}, "run_times": {"this_property": ["Our DFT code, r²SCAN single point, 2 runs (4 atoms): 6 s (64 k-points) and 6 s (256 k-points) on 4 vCPUs (AMD EPYC).", "Our DFT code, r²SCAN single point with band energies, 3 runs (4 atoms): from 4 s (245 k-points, bands at 4 k-points) to 9 s (64 k-points, bands at 66 k-points) on 4 vCPUs, summing to 19 s.", "Our DFT code, HSE06 single point with band energies (4 atoms, 64 k-points, bands at 1 k-point): 11 s on 16 vCPUs (AMD EPYC).", "Our DFT code, r²SCAN DFPT Γ-point phonons, permittivity and Born charges with their ground state (4 atoms, 108 k-points, further k-points of its own for the field's response): 1.9 min on 4 vCPUs (Intel Xeon Platinum 8259CL).", "pydefect, finite-size charge corrections, 16 runs: 2 to 3 s each on 4 vCPUs, summing to 37 s.", "Its runs, timed or not, include those on the perfect crystal, and any on an element, but not those behind its hull of competing phases."]}}